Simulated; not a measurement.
{"formula": "Ba2MnWO6", "space_group": "Fm-3m", "property": "surface energy and band edges", "of": {"face": "(1 0 0)", "termination": "half a plane of Ba, with O at 0.13 Å beneath it as cut"}, "method": {"name": "r²SCAN+U (U = 1.7 eV on Mn and 3 eV on W) on a slab", "program": "dft", "known_error": "Magnets with a gap are untested, and on ten faces of other crystals ionisation energies were on average 0.8 eV too low in r²SCAN and 0.4 eV off in HSE06, and up to 1.7 and 1.1 too low. No slab in those tests had a U."}, "notes": ["The slab was started in the crystal's magnetic order, and no other was tried at the face.", "The moments are sizes, for each element's outermost atoms, however deep those lie. Each is within a sphere whose radius is about 0.4 of its atom's shortest bond, so a change in that bond at the face changes the value by that alone.", "The cut leaves half of one plane on each side, and a face that ends in a whole plane can have very different values.", "The cut breaks 35.5 Ba–O (2.91 Å) and 5.9 Mn–O (2.18 Å) bonds per nm², for the two new faces together.", "With a U, the d or f electrons at a face may have several states, and no other was sought.", "The slab is bare and stoichiometric. A learned potential (PET-OMat) chose its cut and starting positions, from which r²SCAN+U relaxed it, with its middle held. A reconstruction may have been missed.", "The values leave out spin–orbit coupling.", "The remaining notes are on the crystal's structure and ground state.", "In our tests on oxides of divalent Mn or Ni, the gap in r²SCAN with a U was mostly too narrow, by up to 1.8 eV.", "r²SCAN+U can choose the wrong magnetic order, or give one to a crystal that really has none."], "structure": {"cell": {"a": 8.223}, "sites": [["Ba", "8c", 0.25, 0.25, 0.25], ["Mn", "4a", 0, 0, 0], ["W", "4b", 0.5, 0.5, 0.5], ["O", "24e", 0.2656, 0, 0]], "relaxed_in": "r²SCAN+U (U = 1.7 eV on Mn and 3 eV on W)", "starting_structure": "a calculated one from the Materials Project", "slab": {"atoms": 100, "thickness_A": 20.6, "surface_cell": {"a": 5.81, "b": 11.63, "gamma": 90.0}}}, "values": {"surface_energy_J_per_m2": 1.17, "ionisation_energy_eV": 2.97, "electron_affinity_eV": 0.54, "tensile_surface_stress_averaged_over_directions_N_per_m": 2.1, "outer_atoms_move_out_from_slab_middle_A": {"Ba": -0.3}, "moment_within_spheres_of_topmost_atoms_μB": {"Mn": 4.03}, "their_moment_within_spheres_in_the_crystal_μB": {"Mn": 4.24}}, "ground_state": {"method": "r²SCAN+U", "program": "dft", "energy_above_hull_meV_per_atom": 0, "magnetic_order": "antiferromagnetic"}, "notes_on_the_results": {"notes": ["A calculation of the band edges in HSE06 failed.", "Another cut of this face gives 1.16 J/m², as the mean of its two sides."]}, "run_times": {"this_property": ["The learned potential PET-OMat, first guess at the structure, which DFT may not use (20 atoms): 9 s on 4 vCPUs (Intel Xeon).", "The learned potential PET-OMat, screening and relaxations of candidate slabs, 4 runs: from 93 s (at most 96 atoms, 1 face) to 4.5 min (at most 200 atoms, 2 faces) on 16 vCPUs, summing to 9.6 min.", "r²SCAN+U relaxation in a fixed cell, 8 runs (spin-polarised, cell with vacuum): from 59 s (60 atoms, 6 k-points, 5 steps) to 4.7 min (100 atoms, 6 k-points, 8 steps) on 16 vCPUs (AMD EPYC), summing to 20 min.", "r²SCAN+U single point, 14 runs (spin-polarised): from 17 s (40 atoms, 24 k-points) to 2.9 min (100 atoms, 8 k-points, cell with vacuum) on 16 vCPUs (AMD EPYC), summing to 20 min.", "r²SCAN+U single point, 2 runs (20 atoms, spin-polarised): 32 s (48 k-points) and 41 s (36 k-points) on 4 vCPUs (AMD EPYC).", "r²SCAN+U single point with band energies, 4 runs (spin-polarised, cell with vacuum): from 4.3 min (120 atoms, 4 k-points, bands at 14 k-points) to 6.7 min (100 atoms, 8 k-points, bands at 18 k-points) on 16 vCPUs (AMD EPYC), summing to 21 min.", "r²SCAN+U single point with band energies (20 atoms, 36 k-points, bands at 1 k-point, spin-polarised): 24 s on 4 vCPUs (AMD EPYC).", "HSE06 single point with band energies (20 atoms, 36 k-points, bands at 1 k-point, spin-polarised): 37 s on 16 vCPUs (AMD EPYC).", "HSE06 single point, 2 runs (80 atoms, spin-polarised, cell with vacuum): 87 min (6 k-points) and 2.1 h (4 k-points) on 32 vCPUs (AMD EPYC).", "HSE06 single point, unfinished, 2 runs (60 atoms, 6 k-points, spin-polarised, cell with vacuum): 5.0 h each on 16 vCPUs (AMD EPYC).", "Together these used 294 vCPU-hours.", "These runs were for 4 cuts of its faces together."]}}